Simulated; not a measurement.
{"formula": "LaSeF", "space_group": "P6_3/mmc", "property": "point defect", "of": {"defect": "N on Se's site"}, "method": {"name": "DD-RSH-CAM supercell at one k-point, with the atoms held where r²SCAN left them after a search in PBEsol, and corrected for its size", "program": "VASP 6.6.1, with our DFT code for the band gap and the permittivities, and pydefect 0.10.1 for the correction", "known_error": "Four deep acceptors' levels were 0.4 to 1.2 eV deeper than measured."}, "notes": ["Charges from +3 to −1 were calculated, in a supercell of 48 atoms whose images lie 11.0 Å apart. There, at one mean-value k-point, away from Γ, VASP relaxed 20 defect structures with PBEsol, and then, with r²SCAN, the best at each charge that the defect held. A relaxation stops, often at its first step in the second functional, once it is predicted to gain under 4 meV more in the first or 8 meV in the second, and that gain is counted. One that runs out of steps may have up to 50 meV left. The size correction (after Kumagai and Oba) uses a static permittivity of 18 to 21 by axis.", "In our tests on seven alkali halides, DD-RSH-CAM's gap was within 0.45 eV of the measured one in five, and 0.8 and 1.3 eV too wide in the two fluorides. So this gap may be too wide, and levels may lie nearer one edge or both than is given.", "The remaining notes are on the crystal's structure and ground state.", "The gap in r²SCAN is typically 20 to 30% too narrow, by our tests."], "caution": "Some of these results are doubtful; see the notes after them.", "structure": {"cell": {"a": 4.223, "c": 8.247}, "sites": [["La", "2c", "1/3", "2/3", 0.25], ["Se", "2a", 0, 0, 0], ["F", "2d", "1/3", "2/3", 0.75]], "relaxed_in": "r²SCAN", "starting_structure": "a calculated one from the Materials Project"}, "values": {"host_band_gap_eV": 3.06, "stable_charges": [3, 1, -1], "transition_levels": [{"charges": "+3/+1", "above_valence_band_eV": 0.89, "below_conduction_band_eV": 2.17}, {"charges": "+1/-1", "above_valence_band_eV": 1.77, "below_conduction_band_eV": 1.29}]}, "ground_state": {"method": "r²SCAN", "program": "our DFT code", "energy_above_hull_meV_per_atom": 0, "magnetic_order": "none"}, "notes_on_the_results": {"notes": ["VASP then ran DD-RSH-CAM on six of the defect's structures and on the perfect cell, with the atoms held. Those are the states that were stable in r²SCAN or might become so, and the hybrid hasn't tested any other charge. The valence-band top is the perfect cell's highest level, moved by r²SCAN's step from its k-point to the true top, and the gap of 3.1 eV is DD-RSH-CAM's by our DFT code. DD-RSH-CAM's share of exact exchange falls from 100% at short range to 17% at long range, which is the inverse of the crystal's electronic permittivity, and is half way between at 0.4 Å.", "As the Fermi level rises through the gap, the defect's charge goes from +3 to +1, then −1. (+3/+1) lies 0.89 eV above the valence-band top and 2.17 eV below the conduction-band bottom. It takes more than one electron at once (negative U), and there the charge +2 lies 0.19 eV higher. (+1/−1) lies 1.77 eV above the valence-band top and 1.29 eV below the conduction-band bottom. It takes more than one electron at once (negative U), and there the charge 0 lies 0.34 eV higher.", "Counting from the valence-band top, the study from r²SCAN's energies, in HSE06's gap of 2.6 eV, has (+3/+1) at 0.48 eV; (+1/−1) at 1.22 eV. That puts (+3/+1) 2.14 eV and (+1/−1) 1.41 eV below HSE06's conduction-band bottom.", "At a charge of −1, it has 3 La at 2.34 Å and 3 F at 2.87 Å, where Se had 6 La at 3.19 Å and 6 F at 3.19 Å (of which 3 La are now 3.88 to 3.94 Å away and 3 F are now 3.54 Å away), and lies 0.9 Å off the site. At a charge of +1, it has 1 Se at 1.90 Å, 3 La at 2.39 Å and 4 F at 2.60 to 3.32 Å, where Se had 6 La at 3.19 Å and 6 F at 3.19 Å (of which 3 La are now 4.91 to 4.94 Å away and 2 F are now 4.55 Å away), and lies 2.1 Å off the site, and one F atom has moved 1.7 Å towards the defect's site. At a charge of +3, it has 2 Se at 1.95 Å, 2 La at 2.39 to 3.26 Å and 3 F at 2.67 to 3.11 Å, where Se had 6 La at 3.19 Å and 6 F at 3.19 Å (of which 4 La are now 3.48 to 5.40 Å away and 3 F are now 3.85 to 4.53 Å away), and lies 2.5 Å off the site, and one F atom has moved 1.5 Å towards the defect's site.", "Much of the conduction-band bottom lies on La, whose 4f levels r²SCAN misplaces, so the defect's levels are less sure than usual.", "At a charge of +1 and +3 it has moved so far that it is really an interstitial beside a vacancy. Only the nearest neighbours are listed, so longer bonds may be left out.", "The remaining notes are on the crystal's structure and ground state.", "Only estimates put some other structures of this formula higher, so one may still be lower. They rest partly on a stored DFT result in our DFT code's r²SCAN+D4, shifted by a fit to the scale of our DFT code's r²SCAN, and partly on structures that a learned potential relaxed, and DFT didn't."]}, "run_times": {"this_property": ["Our DFT code, r²SCAN DFPT permittivity and Born charges with their ground state (6 atoms, 196 k-points, further k-points of its own for the field's response): 30 s on 4 vCPUs (AMD EPYC).", "Our DFT code, RPA@r²SCAN dielectric matrix at one q-point with its ground state (6 atoms, 4 k-points, 1,143 empty bands, 150 eV screening cutoff): 8 s on 16 vCPUs (AMD EPYC).", "Our DFT code, DD-RSH-CAM single point (6 atoms, 108 k-points): 21 s on 16 vCPUs (AMD EPYC).", "Our DFT code, r²SCAN single point (6 atoms, 108 k-points): 6 s on 4 vCPUs (AMD EPYC).", "Our DFT code, HSE06 single point (6 atoms, 108 k-points): 20 s on 16 vCPUs (AMD EPYC).", "Our DFT code, r²SCAN single point with band energies (6 atoms, 196 k-points, bands at 4 k-points): 6 s on 4 vCPUs (AMD EPYC).", "Our DFT code, r²SCAN DFPT Γ-point phonons, permittivity and Born charges with their ground state (6 atoms, 196 k-points, further k-points of its own for the field's response): 24 s on 16 vCPUs (AMD EPYC).", "pydefect, finite-size charge corrections, 29 runs: 2 to 4 s each on 4 vCPUs, summing to 67 s.", "Its runs, timed or not, include those on the perfect crystal, and the semilocal search for the defect's structures."]}}